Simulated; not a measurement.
{"formula": "TaNb3N", "space_group": "P2/m", "property": "optical response and colour of a metal", "method": {"name": "r²SCAN", "program": "dft", "known_error": "In our tests on 21 metals, its reflectance near 633 nm missed the measured one by 4 percentage points in the median, but by 19 to 28 in copper, TiN and AuAl₂, and in an earlier test by 38 in VN."}, "notes": ["The spectrum is that of independent particles, without local fields or spin–orbit coupling. The free electrons' damping isn't calculated, but taken as 0.1 eV. The transitions between bands are smeared by 0.1 eV, and their lifetimes, which would smooth peaks and dips, are left out.", "A reflectance is a flat surface's at normal incidence, and the colour is that of its mirror reflection in daylight. They and ε are means over polarisations. The film is free-standing and has that mean ε, and the sunlight is AM1.5G. The sphere is far smaller than the wavelength, and a value for a range is a mean over photon energy.", "The lowest plasmon is taken as the first energy at which ε₁ rises through zero with an ε₂ under 2, or under 5 if that zero is sharp. The strongest peak of energy loss can lie far higher. Over 8 eV ε₁ often grazes zero, so the plasmon can be many eV wide, and another zero could have counted. Its energy hasn't been tested against measurement."], "values": {"unscreened_plasma_energy_of_free_electrons_eV": 4.05, "least_unscreened_plasma_energy_over_polarisations_eV": 3.89, "polarisation_of_plasmon_and_onset": "none, as they are those of the mean ε", "lowest_plasmon_eV": 20.73, "interband_onset_eV": null, "reflectance_percent": {"450 nm": 53, "550 nm": 55, "633 nm": 58, "650 nm": 59}, "permittivity_at_633_nm": {"ε1": -1.5, "ε2": 25}, "interband_ε2": {"0.5 eV": 76, "0.75 eV": 49, "1 eV": 36, "1.25 eV": 37, "1.5 eV": 36, "2 eV": 24, "3 eV": 17, "5 eV": 12}, "plasmonic_quality_−ε1/ε2_at_633_nm": 0.06, "colour_CIELAB": {"L*": 80, "a*": 0, "b*": 3, "C*": 3}, "sunlight_absorbed_by_an_opaque_piece_percent": 40, "daylight_through_a_10_nm_film_percent": 19, "width_of_hyperbolic_range_eV": 0.0, "absorption_of_a_small_sphere_in_water_um2_per_um3": {"400 to 700 nm": 12, "700 to 1350 nm": 3.9}, "mean_interband_ε2_from_800_to_2500_nm": 44}, "structure": {"cell": {"a": 2.983, "b": 4.602, "c": 5.833, "beta": 103.13}, "sites": [["Ta", "1a", 0, 0, 0], ["Nb", "1c", 0, 0, 0.5], ["Nb", "2n", 0.396, 0.5, 0.2369], ["N", "1f", 0, 0.5, 0.5]], "relaxed_in": "r²SCAN", "starting_structure": "a calculated one from the Alexandria database"}, "ground_state": {"method": "r²SCAN", "program": "dft", "energy_above_hull_meV_per_atom": 40, "magnetic_order": "none"}, "notes_on_the_results": {"notes": ["The free electrons' plasma energy is 4.05 eV (4.2 nearly perpendicular to the bc plane, 4.1 along b and 3.9 at 5° from c). The mean ε₁ first rises through zero at 1.00 eV, but with an ε₂ of 37 that is too damped to count as a plasmon. The lowest zero that is sharp, or has little loss, is the plasmon at 20.73 eV.", "The mean ε₂ of the transitions between bands is already over 1 at 0.3 eV, the lowest energy that is looked at, so no onset is given. A clear window, in which it stays under 1 just above the plasmon, is looked for only where the plasmon lies under 5 eV.", "At 633 nm, by axis, ε is −5.1 + 25i along b, −1.8 + 25i perpendicular to the ab plane and 2.3 + 24i along a. Depending on the polarisation, the reflectance runs from 56 to 61%, a contrast of 6 points by the unrounded values.", "The absorption of a small sphere of it in water has no strong, clear peak between 0.5 and 5 eV, but rises to 44 μm² per μm³ by 5 eV. The sphere's plasmon needs ε₁ near −3.5 and a small ε₂.", "From 1.43 eV to 4.29 eV, ε₁ is negative for one polarisation and positive for another, and that is the widest of several such stretches. But to count as hyperbolic it has to be larger in size than ε₂ in both, and no such range is 0.05 eV wide. Within that stretch it comes nearest at 1.61 eV, where ε is −5.1 + 36i at 37° from c and 4.6 + 33i at 24° from a."]}, "run_times": {"this_property": ["r²SCAN single point with independent-particle optics (5 atoms, 720 k-points, 360-point k-mesh for the optics, 75 bands, k·p interpolation between the k-points): 83 s on 4 vCPUs (Intel Xeon)."]}}